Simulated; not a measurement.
{"formula": "SrVRuAs2", "space_group": "I-4m2", "property": "Mössbauer parameters", "of": {"nucleus": "99Ru"}, "method": {"name": "r²SCAN", "program": "dft", "known_error": "In our tests its isomer shifts missed 11 measured ones by 0.06 mm/s on average, of a range of 1.9."}, "notes": ["The parameters are for atoms at rest. Velocities are for the γ ray of 89.4 keV. The coupling is eQVzz, for the excited level's tabulated quadrupole moment Q of +231 mb (Stone, IAEA, INDC(NDS)-0833, 2021).", "The hyperfine field rests on the calculated magnetic order, leaves out its orbital and dipolar parts, which can be as large, and isn't given as a value. In our tests on two oxides, with parallel spins, it was 0.9 and 2.9 times the measured one.", "The isomer shift is against Ru metal, from the density at the nucleus by a straight line that is fitted to the measured shifts of 11 sites. Four of those are complex ions, which we calculated in salts of our own choice. We haven't compared this nucleus's calculated couplings with measured ones.", "The gradients are those of the magnetic state, whose order, uneven filling of the orbitals or slight distortion can give a site a gradient or an asymmetry that the structure's symmetry forbids.", "The remaining notes are on the crystal's structure and ground state.", "r²SCAN can give a metal moments that are too large, or that the real one lacks, and can choose the wrong order."], "caution": "The crystal's structure or ground state is in some doubt; see the notes after the results.", "structure": {"cell": {"a": 3.957, "c": 12.962}, "sites": [["Sr", "2a", 0, 0, 0], ["V", "2c", 0, 0.5, 0.25], ["Ru", "2d", 0, 0.5, 0.75], ["As", "4e", 0, 0, 0.365]], "relaxed_in": "r²SCAN", "starting_structure": "a calculated one from the Alexandria database"}, "values": {"sites": {"Ru": {"isomer_shift_mm_per_s": -0.45, "quadrupole_coupling_mm_per_s": 0.31, "Vzz_1e21_V_per_m2": 4.0, "asymmetry": 0.34, "Vzz_axis": "along c", "contact_hyperfine_field_T": null}}}, "ground_state": {"method": "r²SCAN", "program": "dft", "energy_above_hull_meV_per_atom": 57, "magnetic_order": "antiferromagnetic"}, "notes_on_the_results": {"notes": ["At Ru the calculation gives a contact hyperfine field of size 0.7 T.", "By Löwdin's projections, Ru's d orbitals hold 7.46 electrons, and dxy + dx²−y² − (dxz + dyz)/2 − dz² is −0.06, with z along the axis of Vzz. These counts move charge from anions to cations, so they compare only between sites with like neighbours, and to about 0.03 electron. A positive imbalance makes Vzz more positive, but uneven p orbitals, which aren't counted, often outweigh it.", "The remaining notes are on the crystal's structure and ground state.", "In its magnetic order, a distortion strains the crystal by up to 0.8%, which is averaged out in the structure that is given."]}, "run_times": {"this_property": ["r²SCAN single point with electric field gradients, 2 runs (10 atoms, spin-polarised): 96 s (972 k-points) and 3.3 min (2,304 k-points) on 16 vCPUs (AMD EPYC).", "r²SCAN single point (10 atoms, 540 k-points, spin-polarised): 63 s on 16 vCPUs (AMD EPYC).", "Together these used 96 vCPU-minutes."]}}